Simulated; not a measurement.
{"formula": "CrTiF5", "space_group": "C2/m", "property": "infrared spectrum", "method": {"name": "r²SCAN+U (U = 1 eV on Cr and 1.4 eV on Ti), from the harmonic vibrations at Γ and the Born charges, with those charges from Berry phases, and with the electronic permittivity in HSE06", "program": "dft", "known_error": "In our tests of r²SCAN on 200 measured infrared and Raman lines of 41 crystals, half of the frequencies were within 1.6% and nine in ten within 7%, soft ones worst, but no intensity was compared with a measurement; none of those tests was on a magnet."}, "notes": ["In our tests HSE06's electronic permittivity was 5% below the measured one in MnO, and 7 to 25% below PBEsol+U's in four oxides.", "By symmetry, the optical modes are 3Ag + 3Bg, seen in Raman spectra alone; and 4Au + 8Bu, seen in infrared spectra alone.", "Only a few kinds of bond are examined in naming a mode's motion, so it may also stretch others.", "The lines are at their harmonic, transverse frequencies, and a negative one is imaginary. Stability away from Γ wasn't calculated. Intensities are areas, averaged over directions and for a mole of the formula as it's written. A relative one has the largest as 100, and is null where symmetry forbids the line. Brackets give the direction of the field that is absorbed. Only the main shares of the kinetic energy are given.", "The remaining notes are on the crystal's structure and ground state.", "In our tests on five chlorides and bromides, the gap in r²SCAN with a U was up to 1.5 eV too narrow. We have tested no fluoride, whose gap may be several eV too narrow.", "r²SCAN+U can choose the wrong magnetic order, or give one to a crystal that really has none.", "With a U, an order of the d orbitals can distort a crystal far more than it really does."], "caution": "Some of these results are doubtful; see the notes after them.", "structure": {"cell": {"a": 7.239, "b": 7.772, "c": 3.964, "beta": 114.96}, "sites": [["Cr", "2a", 0, 0, 0], ["Ti", "2b", 0, 0.5, 0], ["F", "2d", 0, 0.5, 0.5], ["F", "4g", 0, 0.2527, 0], ["F", "4i", 0.1942, 0, 0.768]], "relaxed_in": "r²SCAN+U (U = 1 eV on Cr and 1.4 eV on Ti)", "starting_structure": "a calculated one from the Alexandria database"}, "values": {"infrared_active_lines": 12, "strongest_line_cm-1": 547, "its_intensity_km_per_mol": 1004, "total_intensity_km_per_mol": 2696, "highest_polar_longitudinal_frequency_cm-1": 727, "lines": [{"frequency_cm-1": -13, "symmetry": "Bg", "relative_intensity": null, "raman_active": true, "kinetic_energy": "F 100%"}, {"frequency_cm-1": 112, "symmetry": "Bu (⊥ b)", "relative_intensity": 3, "raman_active": false, "kinetic_energy": "Cr 49%, F 40%"}, {"frequency_cm-1": 138, "symmetry": "Bg", "relative_intensity": null, "raman_active": true, "kinetic_energy": "F 100%"}, {"frequency_cm-1": 151, "symmetry": "Bu (⊥ b)", "relative_intensity": 2, "raman_active": false, "kinetic_energy": "F 73%, Cr 21%"}, {"frequency_cm-1": 165, "symmetry": "Au (∥ b)", "relative_intensity": 0, "raman_active": false, "kinetic_energy": "F 97%"}, {"frequency_cm-1": 193, "symmetry": "Bu (⊥ b)", "relative_intensity": 3, "raman_active": false, "kinetic_energy": "F 83%, Ti 17%"}, {"frequency_cm-1": 204, "symmetry": "Bu (⊥ b)", "relative_intensity": 8, "raman_active": false, "kinetic_energy": "F 63%, Cr 26%"}, {"frequency_cm-1": 231, "symmetry": "Au (∥ b)", "relative_intensity": 14, "raman_active": false, "kinetic_energy": "F 75%"}, {"frequency_cm-1": 234, "symmetry": "Bg", "relative_intensity": null, "raman_active": true, "kinetic_energy": "F 100%"}, {"frequency_cm-1": 250, "symmetry": "Bu (⊥ b)", "relative_intensity": 7, "raman_active": false, "kinetic_energy": "F 68%, Ti 26%"}, {"frequency_cm-1": 262, "symmetry": "Ag", "relative_intensity": null, "raman_active": true, "kinetic_energy": "F 100%"}, {"frequency_cm-1": 385, "symmetry": "Au (∥ b)", "relative_intensity": 0, "raman_active": false, "kinetic_energy": "Cr 52%, Ti 46%"}, {"frequency_cm-1": 407, "symmetry": "Bu (⊥ b)", "relative_intensity": 16, "raman_active": false, "kinetic_energy": "Ti 45%, F 28%, Cr 27%"}, {"frequency_cm-1": 465, "symmetry": "Ag", "relative_intensity": null, "raman_active": true, "kinetic_energy": "F 100%", "motion": "stretches Ti–F and Cr–F"}, {"frequency_cm-1": 477, "symmetry": "Bu (⊥ b)", "relative_intensity": 61, "raman_active": false, "kinetic_energy": "F 72%, Cr 16%", "motion": "stretches Cr–F and Ti–F"}, {"frequency_cm-1": 536, "symmetry": "Bu (⊥ b)", "relative_intensity": 53, "raman_active": false, "kinetic_energy": "F 76%, Ti 24%", "motion": "stretches Ti–F"}, {"frequency_cm-1": 547, "symmetry": "Au (∥ b)", "relative_intensity": 100, "raman_active": false, "kinetic_energy": "F 77%, Ti 16%", "motion": "stretches Ti–F and Cr–F"}, {"frequency_cm-1": 598, "symmetry": "Ag", "relative_intensity": null, "raman_active": true, "kinetic_energy": "F 100%", "motion": "stretches Ti–F and Cr–F"}]}, "ground_state": {"method": "r²SCAN+U", "program": "dft", "energy_above_hull_meV_per_atom": 17, "magnetic_order": "antiferromagnetic"}, "notes_on_the_results": {"notes": ["The Born charges, as means over directions and each element's atoms, are 2.26 for Cr, 3.71 for Ti and −1.19 for F. A line's dipole needn't follow from the mean Born charges, since their principal values run from 1.56 to 2.65 for Cr and from −2.47 to −0.55 for F.", "The lowest vibration at Γ, at 13i cm⁻¹, is too near zero to tell whether the crystal would distort.", "The remaining notes are on the crystal's structure and ground state.", "The crystal's relaxation began in space group Immm with 7 atoms in the primitive cell, and didn't keep that symmetry.", "The lowest calculated mixture of competing phases rests on the fitted energy of Cr, with which that metal's compounds are usually off by 0.1 eV for each of its atoms, and seldom by over 0.3. Alloys and other metal-rich compounds of Cr are left out in r²SCAN+U, and one of them might lower the mixture."]}, "run_times": {"this_property": ["r²SCAN+U finite-difference Γ-point phonons with their ground state (14 atoms, 100 k-points, spin-polarised): 4.9 min on 16 vCPUs (Intel Xeon).", "r²SCAN+U single point with Berry-phase polarisation, 15 runs (14 atoms, 144 k-points, spin-polarised): 10 to 50 s each on 16 vCPUs (Intel Xeon), summing to 7.8 min.", "HSE06 single point (14 atoms, 32 k-points, spin-polarised): 2.5 min on 16 vCPUs (Intel Xeon).", "HSE06 DFPT permittivity and Born charges with their ground state (14 atoms, 32 k-points, further k-points of its own for the field's response, spin-polarised): 2.9 min on 32 vCPUs (Intel Xeon).", "Together these used 5.6 vCPU-hours."]}}